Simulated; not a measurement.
{"formula": "Hg3AsS4Cl", "space_group": "P6_3mc", "property": "relaxed structure and ground state", "method": {"name": "HSEsol", "program": "dft", "in_general": "The crystal is relaxed with density functional theory in a plane-wave PAW code, using HSEsol, a hybrid of PBEsol with a quarter of exact exchange at short range, with spin. DFT starts from a learned potential's guess (PET-MAD or PET-OMat) where that lies near the starting structure, and from the starting structure too where the guess goes far. A few collinear magnetic orders are tried wherever a moment survives, and the relaxation keeps the starting symmetry unless such an order lowers it. All this is at 0 K, for perfectly ordered crystals, without zero-point energy, spin–orbit coupling, a Hubbard U or long-range dispersion forces. Here r²SCAN relaxes each crystal first and searches its magnetic orders. HSEsol then relaxes it again on a coarser k-mesh, and its energy is corrected to the usual mesh by the change that r²SCAN shows between the two. In HSE06, where we tested it, that leaves an error of about 2 meV per atom in an insulator, and up to 20 in a metal. Where both functionals give a crystal no moments and a gap of over 0.15 eV, and r²SCAN shows that the coarser mesh displaces its structure, that is corrected in the same way.", "caveats": ["HSEsol keeps HSE06's screening length, which HSE06's authors chose partly by its agreement with 13 solids' measured band gaps, and this crystal may have been among them."]}, "structure": {"cell": {"a": 7.42, "c": 9.101}, "sites": [["Hg", "6c", 0.4972, 0.5028, 0], ["As", "2a", 0, 0, 0.0183], ["S", "2b", "1/3", "2/3", 0.1351], ["S", "6c", 0.1488, 0.8512, 0.3851], ["Cl", "2b", "1/3", "2/3", 0.7098]], "relaxed_in": "HSEsol", "starting_structure": "a measured one from the Crystallography Open Database", "before_relaxation": {"space_group": "P6_3mc", "cell": {"a": 7.431, "c": 9.003}, "sites": [["Hg", "6c", 0.4959, 0.5041, 0], ["As", "2a", 0, 0, 0.0227], ["S", "2b", "1/3", "2/3", 0.1387], ["S", "6c", 0.1486, 0.8514, 0.3859], ["Cl", "2b", "1/3", "2/3", 0.7193]]}}, "values": {"volume_Å3_per_atom": 24.11, "density_g_per_cm3": 6.43, "formation_energy_eV_per_atom": -0.336, "band_gap_eV": 2.31, "least_direct_gap_eV": 2.75, "magnetic_order": "none"}, "measured": ["Measured at an unlisted temperature: a = 7.431 Å and c = 9.003 Å (Inorganic Chemistry, 2000; COD 4321633). The relaxed volume is 0.8% larger. In the measured cell, the relaxed fractional coordinates put every atom within 0.07 Å of its measured place."], "notes_on_the_results": {"notes": ["Relaxed Hg₃AsS₄Cl: space group P6_3mc, 18 atoms in the primitive cell, 24.11 Å³ per atom, 6.43 g/cm³", "Neighbours: Hg has 3 S (1 at 2.44 and 2 at 2.51 Å) and 2 Cl at 2.90 and 3.38 Å. As has 3 S at 2.26 Å [AsS₃ trigonal pyramid]. S1 has 3 Hg at 2.44 Å. S2 has 1 As at 2.26 Å and 2 Hg at 2.51 Å. Cl has 6 Hg (3 at 2.90 and 3 at 3.38 Å). The shortest Hg–Hg distance is 3.65 Å and Hg–As 3.71 Å.", "The strongest bonds, judged by their lengths, form layers, and the shortest contact between those is S–S at 3.29 Å.", "Formation energy: −0.336 eV per atom, from solid Hg (space group R-3m), black As (space group Cmce; HSEsol puts this form 19 meV per atom lower than grey As), orthorhombic S₈ (space group Fddd) and Cl₂ molecules.", "Magnetism: no moments.", "r²SCAN had relaxed the crystal to 25.14 Å³ per atom.", "Band gap (HSEsol): 2.31 eV, indirect, from K to a point near k = (0, 0, 0.25). The least direct gap is 2.75 eV, at a point near k = (0.06, 0, 0). On this structure r²SCAN's gap is 1.83 eV, and its least direct gap is 2.23 eV. Here k is in the reciprocal axes of the conventional cell."]}, "run_times": {"this_calculation": ["The learned potential PET-MAD, first guess at the structure, which DFT may not use (18 atoms): 10 s on 4 vCPUs (AMD EPYC).", "r²SCAN single point, 3 runs (18 atoms): from 11 s (18 k-points) to 21 s (100 k-points) on 4 vCPUs (AMD EPYC), summing to 50 s.", "r²SCAN relaxation (18 atoms, 3×3×3 k-mesh, 6 steps): 17 s on 4 vCPUs (AMD EPYC).", "r²SCAN relaxation (18 atoms, 100 k-points, 2 steps): 10 s on 16 vCPUs (AMD EPYC).", "HSEsol relaxation (18 atoms, 18 k-points, 6 steps): 3.7 min on 16 vCPUs (AMD EPYC).", "r²SCAN single point with band energies (18 atoms, 3×3×3 k-mesh, bands at 35 k-points): 13 s on 16 vCPUs (AMD EPYC).", "r²SCAN single point with band energies, 2 runs (18 atoms, 3×3×3 k-mesh): 22 s (bands at 14 k-points) and 23 s (bands at 12 k-points) on 4 vCPUs (AMD EPYC).", "HSEsol single point with band energies (18 atoms, 3×3×3 k-mesh, bands at 2 k-points): 82 s on 16 vCPUs (Intel Xeon).", "Together these used 96 vCPU-minutes."]}}